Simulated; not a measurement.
{"formula": "C14H10CuN2O11Sr", "space_group": "P-1", "property": "effective masses", "method": {"name": "r²SCAN+rVV10 without spin–orbit coupling or phonons, as the bare bands' conductivity masses, averaged over each edge's carriers at 300 K", "program": "The DFT code and BoltzTraP2 26.3.1"}, "notes": ["A carrier's mass is the harmonic mean over directions.", "The distance to the next band is the least at one k-point, among the states within 0.1 eV of the edge.", "The moments are held in their order, which a real crystal may have lost at 300 K. Another order, even of nearly the same energy, can halve or double a heavy mass.", "Values are capped at 50 mₑ. A heavier mass is only rough, and the interpolation's noise can make it far too light.", "Coordinates of k are in the reciprocal axes of the conventional cell.", "The remaining notes are on the crystal's structure and ground state.", "r²SCAN binds monovalent Cu in oxides too weakly against divalent Cu and the metal, by about 0.1 eV for each Cu atom in our test against measurement. So it makes Cu₂O unstable against CuO and Cu, though the real one is stable.", "Without a U, the gap in r²SCAN+rVV10 of a compound with moments on an open d shell can be several times too narrow.", "r²SCAN+rVV10 can choose the wrong magnetic order, or give one to a crystal that really has none."], "caution": "Some of these results are doubtful; see the notes after them.", "values": {"electron_mass_mₑ": "over 50", "electron_masses_by_direction_mₑ": {"at 5° from the normal to the ab plane": "over 50", "at 17° from [110]": "over 50", "at 13° from a": "over 50"}, "electron_density_of_states_mass_mₑ": 16, "effective_density_of_conduction_states_at_300_K_per_cm3": 1.7e+21, "conduction_bottom_at": "zone-boundary point k = (0, 0.5, −0.5)", "distance_to_the_next_conduction_band_of_its_spin_eV": 0.34, "hole_mass_mₑ": "over 50", "hole_masses_by_direction_mₑ": {"at 11° from [110]": "over 50", "at 16° from [1−10]": "over 50", "at 10° from c": "over 50"}, "hole_density_of_states_mass_mₑ": 20, "effective_density_of_valence_states_at_300_K_per_cm3": 2.2e+21, "valence_top_at": "zone-boundary point k = (0, 0, 0.5)", "distance_to_the_next_valence_band_of_its_spin_eV": 0.04}, "structure": {"cell": {"a": 9.048, "b": 9.585, "c": 10.177, "alpha": 107.39, "beta": 91.42, "gamma": 116.31}, "sites": [["Sr", "2i", 0.0841, 0.3993, 0.1186], ["Cu", "2i", 0.3298, 0.1754, 0.8084], ["C", "2i", 0.0149, 0.7606, 0.1934], ["C", "2i", 0.086, 0.7819, 0.4426], ["C", "2i", 0.0923, 0.8588, 0.3448], ["C", "2i", 0.1493, 0.8263, 0.7034], ["C", "2i", 0.1532, 0.8831, 0.5811], ["C", "2i", 0.1643, 0.0302, 0.3874], ["C", "2i", 0.2291, 0.123, 0.5278], ["C", "2i", 0.2945, 0.3022, 0.5901], ["C", "2i", 0.2964, 0.3968, 0.5095], ["C", "2i", 0.3525, 0.5652, 0.5743], ["C", "2i", 0.3633, 0.6736, 0.4886], ["C", "2i", 0.3937, 0.5282, 0.7937], ["C", "2i", 0.4033, 0.6316, 0.7189], ["C", "2i", 0.441, 0.5993, 0.9509], ["O", "2i", 0.0018, 0.3835, 0.8554], ["O", "2i", 0.0299, 0.1716, 0.8765], ["O", "2i", 0.0719, 0.6767, 0.6864], ["O", "2i", 0.156, 0.1708, 0.1443], ["O", "2i", 0.225, 0.944, 0.8214], ["O", "2i", 0.2431, 0.7721, 0.9836], ["O", "2i", 0.3018, 0.6017, 0.3587], ["O", "2i", 0.352, 0.5281, 0.0242], ["O", "2i", 0.4206, 0.2648, 0.0027], ["O", "2i", 0.4355, 0.8265, 0.5516], ["O", "2i", 0.4327, 0.8541, 0.248], ["N", "2i", 0.2228, 0.0474, 0.6194], ["N", "2i", 0.3416, 0.3658, 0.7312], ["H", "2i", 0.029, 0.6484, 0.4135], ["H", "2i", 0.0819, 0.052, 0.1188], ["H", "2i", 0.1684, 0.0898, 0.3118], ["H", "2i", 0.2481, 0.1833, 0.0927], ["H", "2i", 0.2553, 0.3411, 0.3969], ["H", "2i", 0.2745, 0.8648, 0.9504], ["H", "2i", 0.3101, 0.8119, 0.0762], ["H", "2i", 0.3813, 0.7715, 0.2944], ["H", "2i", 0.4473, 0.7623, 0.7744], ["H", "2i", 0.4712, 0.9621, 0.3214]], "relaxed_in": "r²SCAN+rVV10", "starting_structure": "a measured one from the Crystallography Open Database"}, "ground_state": {"method": "r²SCAN+rVV10", "program": "dft", "energy_above_hull_meV_per_atom": 158, "magnetic_order": "antiferromagnetic"}, "notes_on_the_results": {"notes": ["Electrons, whose edge lies at the zone-boundary point k = (0, 0.5, −0.5): 190 mₑ at 5° from the normal to the ab plane, 450 at 17° from [110] and 1000 at 13° from a, with a harmonic mean of 350. Their density-of-states mass, with all bands and valleys, is 16.4 mₑ. At the edge's own wavevector, the next band of its spin lies 0.43 eV higher. Among the states within 0.1 eV of the edge, that vertical distance falls to about 0.34 eV.", "Holes, whose edge lies at the zone-boundary point k = (0, 0, 0.5): 210 mₑ at 11° from [110], 540 at 16° from [1−10] and 1000 at 10° from c, with a harmonic mean of 390. Their density-of-states mass, with all bands and valleys, is 19.8 mₑ. At the edge's own wavevector, the next band of its spin lies 0.05 eV lower. Among the states within 0.1 eV of the edge, that vertical distance falls to about 0.04 eV.", "HSE06 puts the conduction bottom at zone-boundary point k = (0, 0.5, 0), so the electrons' masses may differ from these.", "HSE06 puts the valence top at zone-boundary point k = (0.5, 0, 0), so the holes' masses may differ from these.", "The gap of these bands, 1.87 eV, is well under HSE06's, 3.37, but HSE06 can overstate the gaps of such compounds, so either may be the nearer."], "on_the_method": {"known_error": "We have no test on magnets or on bands as narrow as its electrons' and holes', whose masses depend strongly on the functional, and whose real carriers often hop as small polarons."}}, "run_times": {"this_property": ["r²SCAN+rVV10 single point with band energies, 4 runs (78 atoms, 60 k-points, spin-polarised): from 2.1 min (bands at 40 k-points) to 9.9 min (bands at 320 k-points) on 16 vCPUs (AMD EPYC), summing to 24 min.", "BoltzTraP2, band interpolation and Boltzmann transport (78 atoms, 14 bands, 42 irreducible k-points): 5 s on 4 vCPUs (AMD EPYC).", "Together these used 6.5 vCPU-hours."]}}